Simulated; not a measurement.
{"formula": "NiCm6Si2S14", "space_group": "P3", "property": "refractive index and optical absorption", "method": {"name": "r²SCAN by independent particles, moved to HSE06's gap, without excitons, local fields, phonons or spin–orbit coupling", "program": "dft", "known_error": "We have no test on magnets, and in our tests on 54 other crystals with direct gaps over 1.2 eV, it missed the refractive index measured below the gap by 3% on average."}, "notes": ["In a magnet one shift for all transitions is crude, and those within an ion's own shell, which colour many such crystals, are missing. If p, d or f levels of Cm form a band edge, spin–orbit coupling mixes them, which can brighten a weak or forbidden transition, though not one that parity forbids. r²SCAN misplaces the f levels of Cm, so the transitions from or to them are unreliable.", "HSE06 can open a false gap in a magnetic chalcogenide, pnictide or intermetallic compound of V, Cr, Fe, Co or Ni that is really a metal, or make a real gap far too wide: in one of our tests three times the measured one.", "The onsets share the error of HSE06's gap. We have no test on such magnets, and in our tests on four magnetic dioxides of actinides HSE06 missed the measured gap by 0.3 eV on average.", "The remaining notes are on the crystal's structure and ground state.", "Nearly all the compounds of Cm from which the hull is built are copies of like elements' compounds, so a missing competing phase is likelier than usual.", "r²SCAN can choose the wrong magnetic order, or give one to a crystal that really has none."], "caution": "The crystal's structure or ground state is in some doubt; see the notes after the results.", "values": {"refractive_index_at_long_wavelengths": 2.54, "electronic_permittivity": 6.45, "refractive_index_at_589_nm": 2.67, "refractive_index_at_589_nm_by_polarisation": {"across c": 2.68, "along c": 2.65}, "birefringence_at_long_wavelengths": 0.027, "birefringence_at_589_nm": 0.032, "abbe_number": 14, "onset_of_direct_absorption_at_1_per_μm_eV": 3.0, "onset_above_band_gap_eV": 0.09, "onset_of_direct_absorption_at_10_per_μm_eV": 3.74, "direct_absorption_at_589_nm_per_μm": 0, "efficiency_of_an_ideal_solar_cell_0.5_μm_thick_by_direct_absorption_percent": 4.3}, "structure": {"cell": {"a": 10.019, "c": 5.701}, "sites": [["Ni", "1a", 0, 0, 0.0004], ["Cm", "3d", 0.1269, 0.3554, 0.727], ["Cm", "3d", 0.3563, 0.2306, 0.2276], ["Si", "1b", "1/3", "2/3", 0.138], ["Si", "1c", "2/3", "1/3", 0.6441], ["S", "1b", "1/3", "2/3", 0.5053], ["S", "1c", "2/3", "1/3", 0.0111], ["S", "3d", 0.0846, 0.242, 0.2336], ["S", "3d", 0.1092, 0.5853, 0.9947], ["S", "3d", 0.2408, 0.1537, 0.7636], ["S", "3d", 0.5222, 0.1094, 0.5002]], "relaxed_in": "r²SCAN", "starting_structure": "a guess, made by putting other elements into another crystal's structure, with its cell estimated from like compounds, by learned potentials and a fit to DFT's volumes"}, "ground_state": {"method": "r²SCAN", "program": "dft", "energy_above_hull_meV_per_atom": 0, "magnetic_order": "antiferromagnetic"}, "notes_on_the_results": {"notes": ["Every transition is moved up by 1.16 eV, which makes the least direct gap 2.95 eV, as in HSE06. The band gap in HSE06 is 2.91 eV, and without phonons nothing is absorbed between the two.", "The transition across r²SCAN's least direct gap is forbidden or nearly so: its Kane energy 2|p|²/m is under 0.01 eV. The first transition at that point whose mean Kane energy is 1 eV or more lies 2.09 eV higher.", "The polarisations' onsets lie close together: their spread, from where one reaches 1 per μm to where all do, is 0.03 eV.", "Up to 10 eV, the mean ε₂, smoothed by 0.1 eV, has peaks of 0.94 at 3.3 eV and 9.8 at 7.0 eV.", "Sunlight (AM1.5G) offers 2.4 mA/cm² above the band gap of 2.91 eV, of which a film 500 nm thick on a mirror, with no reflection at its front, absorbs 1.8. With only the radiative loss of a perfect absorber with that gap, a film's efficiency would be 4.3%.", "The remaining notes are on the crystal's structure and ground state.", "Without a U, the gap in r²SCAN of a compound with moments on an open d shell can be several times too narrow."]}, "run_times": {"this_property": ["HSE06 single point with band energies (46 atoms, 9 k-points, bands at 2 k-points, spin-polarised): 18 min on 32 vCPUs (Intel Xeon).", "r²SCAN single point with independent-particle optics, 2 runs (46 atoms, 4×4×4 k-mesh, spin-polarised): 4.7 min (1 k-point for the optics, 229 empty bands) and 1.8 h (340 empty bands, k·p interpolation between the k-points) on 16 vCPUs (Intel Xeon).", "Together these used 40 vCPU-hours."]}}